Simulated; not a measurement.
{"formula": "Mg14CoSn", "space_group": "P-6m2", "property": "Mössbauer parameters", "of": {"nucleus": "119Sn"}, "method": {"name": "r²SCAN", "program": "dft", "known_error": "In our tests its isomer shifts missed 27 measured ones by 0.12 mm/s on average, and its splittings were typically a quarter off, and too large for tin(II)."}, "notes": ["The parameters are for atoms at rest. Velocities are for the γ ray of 23.87 keV. The splitting has the sign of eQVzz, for the excited level's tabulated quadrupole moment Q of −132 mb (Stone, IAEA, INDC(NDS)-0833, 2021).", "The hyperfine field rests on the calculated magnetic order, leaves out its orbital and dipolar parts, and isn't given as a value. At Sb in Pd₂MnSb it was 15% too large (Phys. Rev. C 13, OSTI 7362589).", "The isomer shift is against CaSnO₃ or SnO₂, from the density at the nucleus by a straight line that is fitted to the measured shifts of 27 sites. How well it ranks similar crystals hasn't been tested.", "Spin–orbit coupling is left out, which can move the gradients at and beside Sn. In our tests it moved some heavy elements' by next to nothing, and Bi's in Bi₂Se₃ by over half.", "The gradients are those of the magnetic state, whose order, uneven filling of the orbitals or slight distortion can give a site a gradient or an asymmetry that the structure's symmetry forbids.", "The remaining notes are on the crystal's structure and ground state.", "r²SCAN puts the magnetic metals Cr, Fe and Co too low in energy beside many of their compounds, so one that has been made can seem unstable, most of all where that element is among its competing phases.", "r²SCAN can give a metal moments that are too large, or that the real one lacks, and can choose the wrong order."], "caution": "The crystal's structure or ground state is in some doubt; see the notes after the results.", "values": {"sites": {"Sn": {"isomer_shift_mm_per_s": 2.25, "quadrupole_splitting_mm_per_s": -0.2, "Vzz_1e21_V_per_m2": 2.41, "asymmetry": 0.01, "Vzz_axis": "along c", "contact_hyperfine_field_T": null}}}, "structure": {"cell": {"a": 6.27, "c": 10.082}, "sites": [["Mg", "2g", 0, 0, 0.2512], ["Mg", "3j", 0.8352, 0.1648, 0], ["Mg", "3k", 0.8328, 0.1672, 0.5], ["Mg", "6n", 0.496, 0.504, 0.2382], ["Co", "1c", "1/3", "2/3", 0], ["Sn", "1d", "1/3", "2/3", 0.5]], "relaxed_in": "r²SCAN", "starting_structure": "a calculated one from the Alexandria database"}, "ground_state": {"method": "r²SCAN", "program": "dft", "energy_above_hull_meV_per_atom": 92, "magnetic_order": "antiferromagnetic"}, "notes_on_the_results": {"notes": ["At Sn, a coarser mesh of k-points changes the quadrupole splitting by 0.03 mm/s.", "At Sn the calculation gives a contact hyperfine field of zero.", "By Löwdin's projections, Sn's valence shell holds 1.85 s and 4.17 p electrons, of which the p orbital along the axis of Vzz holds 1.40 electrons, and the two across it 1.39 each on average. These counts move charge from anions to cations, so they compare only between sites with like neighbours, and to about 0.03 electron. In our tests an imbalance of under 0.2 electron followed the gradient poorly. In a few test crystals an s electron was worth about +3.6 mm/s of shift, and a p electron −0.4.", "The remaining notes are on the crystal's structure and ground state.", "In its magnetic order, a distortion shifts atoms by up to 0.02 Å, which is averaged out in the structure that is given."]}, "run_times": {"this_property": ["r²SCAN single point with electric field gradients, 2 runs (32 atoms, spin-polarised): 97 s (80 k-points) and 2.9 min (160 k-points) on 16 vCPUs (AMD EPYC).", "r²SCAN single point (32 atoms, 324 k-points, spin-polarised): 7.1 min on 16 vCPUs (AMD EPYC).", "Together these used 3.1 vCPU-hours."]}}